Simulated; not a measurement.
{"series": "Guests put into the same voids of amorphous Ti₄₂C₁₇N₄₁, in which only the guest changes", "guest": "Ir", "host": "amorphous Ti₄₂C₁₇N₄₁", "what": "One extra Ir atom, put in turn into each cell's roomiest void and the roomiest that lies 4.5 Å or more from that, and the lowest way that was found out of the place in which it comes to rest. That can be the site of a host atom, which it has pushed away. These are single hops, often uphill or with neighbours moving too, and not a path across the film.", "method": "Plane-wave PAW DFT in our DFT code, in neutral cells at the host's own lattice, with a Gaussian smearing of 0.1 eV and no vibrational terms. r²SCAN relaxed the atoms to about 0.025 eV/Å, and ran climbing-image elastic bands to 0.06, at the one k-point (¼, ¼, ¼) and without the program's default test that a top has only one unstable direction. Its energies are single points with a search for lower electronic states, on a shifted 2×2×2 mesh, with a smooth cutoff centred on 570 eV, and are extrapolated to no smearing. PBEsol and RPBE have the same structures, scaled to the host's volume in that functional, with no relaxation or search of their own, so a very low barrier can come out negative. They start from r²SCAN's state, or for a foreign guest from V to Ni afresh, with a moment on it.", "search": "The learned potential PET-MAD-S 1.6 let the guest fall, up to six times, to any lower state that it found within 2 Å or behind a barrier under 0.3 eV. It then pulled it in up to 16 directions until it rested in a well 2 Å or more away, and relaxed up to six of those paths. r²SCAN ran up to four of the lowest. From r²SCAN's start, another learned potential then made bands to up to 32 points around the guest, and r²SCAN ran up to three of the lowest. Where r²SCAN met a lower start, both searches proposed again from there, for up to six rounds in all. r²SCAN's lowest band from the last start that moves the guest 1.8 Å or more is given, with any that ends in a well preferred. In 1 of the voids a like guest's result pointed to a much lower path or site, so its path, or its whole structure with this guest in its place, was tried too, with more rounds from any lower start. ", "definitions": "The solution energy is the cell's with the guest, less the host's and that of an atom of the guest's element. Where the host relaxed to a lower state once the guest was taken out, that state is the reference (host_settled_by_eV). The barrier is the path's top over its start, and the top over the element is the sum of those two. Any settling of the glass along the path counts in its top and end. An element's reference is its crystal, relaxed in each functional: face-centred cubic Ir. A rate is (kT/h) exp(−barrier/kT), with that prefactor assumed, for a guest that is already at the start. It ignores the hop back, and so is no rate of diffusion. Neighbours lie within 0.45 Å of the sum of the two covalent radii. Charges and volumes are Bader's, and are null where the program warned of unstable basins at or beside the guest, and for Be, whose charges proved erratic. Moments are Hirshfeld's, and in a host that is otherwise no magnet a small one on the cell alone may be an artefact. atoms_near lists those within 3.6 Å of the guest, by their x, y and z from it in Å. band is at the one k-point, and gives each image's distance of the guest from its start in Å, and its energy in eV. Of the other bands, an unfinished one was usually stopped as too high, so its top is no saddle, and one to no well ends under 0.05 eV below its top. band's_warnings are the program's own codes. estimated_change_at_a_relaxed_volume_eV comes from the pressures and the bulk modulus, and isn't included in any value.", "lab_check": "This missed its check. It rests on three loose measurements of Cu's activation energy, with a mark of 25% on average. The last probably includes the energy of solution, and our mean top over the element is 58% under it. We found no value that we could use for amorphous Ta–N, Ta–Si–N, Ti–Si–N, W–N or a carbide. In 32 scored cases in metallic glasses the same barrier was on average 53% off, and too low in all. So these single hops' barriers and rates shouldn't be taken for those of long-range diffusion. No solution energy was checked.", "known_errors": "Sites differ, so in nitrides and carbides a case's mean solution energy has a standard error of about 0.24 eV (34% of its typical size), and its mean barrier one of 0.23 eV (18%). In other hosts those are 0.16 eV (26%) and 0.18 eV (16%). A missed path leaves a barrier too high, and a missed site leaves a solution energy too high and usually its barrier too low. A settling of the glass that no run exposed counts as binding, and leaves a solution energy too low. The later rounds of the search lowered the first round's top by over 0.1 eV in 161 of 791 voids. In 5% of hops the motion across the top is chiefly the host's, so the barrier of the guest's own step may differ. In 15 cases, a search twice as hard from another seed moved 90 solution energies by a mean of 0.24 eV (31% of their mean size): 22 down and 14 up by over 0.1 eV, and at worst by 2.0. It moved 88 barriers by a mean of 0.29 eV (22% of their mean size): 22 down and 24 up by over 0.1 eV, and at worst by 2.5. It moved those 15 cases' mean barriers by a mean of 0.16 eV (12% of their mean size). Going from the one k-point to the mesh moved 1309 barriers of voids and vacancies by a mean of 0.05 eV (5% of their mean size), and a 3×3×3 mesh then moved 16 voids' barriers by a mean of 0.02 eV (1% of their mean size). VASP's r²SCAN, on the same structures, differed from 23 barriers by a mean of 0.005 eV (0.5% of their mean size). The test of a top's order left 13 voids' barriers unchanged, 12 of them in metallic glasses. Three more, in trial cells of nitrides, gave no comparison, as the repeat found a lower start. No larger cell was tried.", "the_host": {"cells": "3 periodic cells with no surface, chosen from four or five for a low energy and no strong Bragg peak, though so small a cell can be partly ordered or demixed. Learned potentials quenched them from the melt (NEP89, under 1 GPa, at about 100 K/ps; PET-MAD-S 1.6 at about 800 K/ps), with springs to keep hot anions from pairing. The learned PET-MAD-S 1.6 annealed each briefly and kept whichever of 380 or more local disturbances, swaps of unlike atoms among them, lowered it, and r²SCAN relaxed it to about zero stress. Such a glass can still settle further, and a deposited film can be more porous, less pure or crystalline.", "atoms_in_a_cell": {"C": 20, "N": 50, "Ti": 50}, "in_r²SCAN_without_spin": {"density_g_cm3": 4.28, "one_cell's_rough_bulk_modulus_GPa": 150, "states_at_the_Fermi_level_per_eV_and_atom": 0.25, "mean_Bader_charges_e": {"C": -0.75, "N": -1.59, "Ti": 1.89}}}, "over_the_voids": {"solution_energy_eV": {"count": 6, "mean": {"r²SCAN": 0.73, "PBEsol": 0.58, "RPBE": 0.96}, "r²SCAN's_range": [0.25], "r²SCAN's_standard_error": 0.18, "methods'_agreement_beyond_0.05_eV": {"on_each_member's_sign": {"agree": 6, "disagree": 0}, "on_each_pair's_order": {"agree": 11, "disagree": 1, "too_close_to_tell": 3}}}, "barrier_eV": {"count": 6, "mean": {"r²SCAN": 1.38, "PBEsol": 1.27, "RPBE": 1.26}, "r²SCAN's_range": [1.64], "r²SCAN's_standard_error": 0.15, "methods'_agreement_beyond_0.05_eV": {"on_each_member's_sign": {"agree": 6, "disagree": 0}, "on_each_pair's_order": {"agree": 9, "disagree": 2, "too_close_to_tell": 4}}}, "top_over_the_element_eV": {"count": 6, "mean": {"r²SCAN": 2.1, "PBEsol": 1.85, "RPBE": 2.22}, "r²SCAN's_range": [1.7, 2.55], "r²SCAN's_standard_error": 0.12, "methods'_agreement_beyond_0.05_eV": {"on_each_member's_sign": {"agree": 6, "disagree": 0}, "on_each_pair's_order": {"agree": 10, "disagree": 3, "too_close_to_tell": 2}}}}, "voids": [{"cell": 1, "solution_energy_eV": {"r²SCAN": 0.25, "PBEsol": 0.25, "RPBE": 0.73}, "barrier_eV": {"r²SCAN": 1.6, "PBEsol": 1.4, "RPBE": 1.21}, "top_over_the_element_eV": {"r²SCAN": 1.85, "PBEsol": 1.65, "RPBE": 1.94}, "end_over_start_eV": {"r²SCAN": 1.02, "PBEsol": 0.75, "RPBE": 0.68}, "log10_of_the_hop's_rate_per_s": {"100 °C": {"r²SCAN": -8.7, "PBEsol": -6.0, "RPBE": -3.5, "spread": 5.2}, "400 °C": {"r²SCAN": 1.2, "PBEsol": 2.7, "RPBE": 4.1, "spread": 2.9}}, "host_settled_by_eV": {"r²SCAN": 0.07}, "in_r²SCAN": {"start's_distance_from_the_void_Å": 0.6, "at_the_start": {"neighbours": {"C": {"count": 2, "shortest_Å": 2.06, "mean_Å": 2.06}, "N": {"count": 2, "shortest_Å": 2.14, "mean_Å": 2.18}, "Ti": {"count": 6, "shortest_Å": 2.72, "mean_Å": 2.92}}, "charge_e": 0.03, "volume_Å³": 19.8, "moment_μB": 0.0}, "host_atoms_displaced_over_1_Å_at_the_start": {}, "rise_in_the_cell's_pressure_on_insertion_GPa": 0.1, "estimated_change_at_a_relaxed_volume_eV": {"solution_energy": 0.0, "barrier": -0.04}, "at_the_top": {"neighbours": {"C": {"count": 2, "shortest_Å": 1.95, "mean_Å": 1.98}, "N": {"count": 1, "shortest_Å": 2.24, "mean_Å": 2.24}, "Ti": {"count": 5, "shortest_Å": 2.6, "mean_Å": 2.82}}, "charge_e": -0.02, "volume_Å³": 18.9, "moment_μB": 0.0, "atoms_near": "C -1.19 1.00 1.18; C -1.69 0.28 -1.05; N 1.69 -0.37 -1.44; Ti 0.02 -1.85 -1.82; N 1.01 -1.99 1.44; N -0.52 1.24 2.31; Ti 0.99 -0.32 2.49; Ti 2.44 -1.32 0.05; N 0.63 2.31 -1.45; Ti 2.24 1.63 -0.41; C -1.50 -0.10 -2.39; C -2.76 0.98 -0.52; C -2.49 1.50 0.80; C 2.75 0.27 1.34; Ti -0.11 3.23 0.01; C -0.47 0.04 -3.22; N -1.10 -3.17 -0.50; N 1.55 2.81 1.11; Ti 1.54 1.07 -2.96"}, "moving_most_across_the_top": "the guest", "at_the_end": {"neighbours": {"C": {"count": 2, "shortest_Å": 1.95, "mean_Å": 1.99}, "N": {"count": 2, "shortest_Å": 2.06, "mean_Å": 2.17}, "Ti": {"count": 6, "shortest_Å": 2.66, "mean_Å": 2.87}}, "charge_e": 0.17, "volume_Å³": 17.3, "moment_μB": 0.0}, "jump_Å": 2.06, "neighbours_left_behind": 5, "other_atoms_that_moved_over_1_Å": ["N 1.0"], "band": [[0.0, 0.0], [0.2, 0.2], [0.9, 1.39], [1.6, 1.59], [2.1, 1.12], [2.1, 1.15], [2.1, 1.11]], "other_bands'_tops_eV": ["1.59", "1.59", "1.76", "1.76 (unfinished)", "2.40 (unfinished)"], "moved_with_spin": false, "rise_in_the_cell's_pressure_from_start_to_top_GPa": 0.88}}, {"cell": 1, "solution_energy_eV": {"r²SCAN": 0.43, "PBEsol": 0.11, "RPBE": 0.57}, "barrier_eV": {"r²SCAN": 1.27, "PBEsol": 1.38, "RPBE": 1.26}, "top_over_the_element_eV": {"r²SCAN": 1.7, "PBEsol": 1.49, "RPBE": 1.83}, "end_over_start_eV": {"r²SCAN": 0.78, "PBEsol": 0.89, "RPBE": 0.71}, "log10_of_the_hop's_rate_per_s": {"100 °C": {"r²SCAN": -4.3, "PBEsol": -5.8, "RPBE": -4.1, "spread": 1.7}, "400 °C": {"r²SCAN": 3.6, "PBEsol": 2.8, "RPBE": 3.7, "spread": 0.9}}, "host_settled_by_eV": {"r²SCAN": 0.27}, "in_r²SCAN": {"start's_distance_from_the_void_Å": 0.7, "at_the_start": {"neighbours": {"C": {"count": 1, "shortest_Å": 2.18, "mean_Å": 2.18}, "N": {"count": 3, "shortest_Å": 1.98, "mean_Å": 2.13}, "Ti": {"count": 7, "shortest_Å": 2.61, "mean_Å": 2.85}}, "charge_e": 0.04, "volume_Å³": 18.2, "moment_μB": 0.0}, "host_atoms_displaced_over_1_Å_at_the_start": {"N": 1}, "rise_in_the_cell's_pressure_on_insertion_GPa": 1.03, "estimated_change_at_a_relaxed_volume_eV": {"solution_energy": -0.03, "barrier": 0.0}, "at_the_top": {"neighbours": {"C": {"count": 2, "shortest_Å": 1.95, "mean_Å": 2.06}, "N": {"count": 2, "shortest_Å": 1.97, "mean_Å": 2.26}, "Ti": {"count": 6, "shortest_Å": 2.56, "mean_Å": 2.87}}, "charge_e": -0.06, "volume_Å³": 19.7, "moment_μB": 0.0, "atoms_near": "C 0.60 -1.85 0.21; N 1.05 1.62 -0.39; C 0.07 -1.58 1.49; N -1.54 2.04 -0.01; Ti -0.12 2.09 1.46; Ti -0.42 -1.70 -1.93; Ti -0.56 2.01 -1.73; N -2.11 -1.73 -0.77; C 0.93 -1.15 2.51; C 1.16 -2.73 -0.65; Ti 2.12 0.92 -2.05; Ti 2.76 1.18 0.77; Ti -1.07 -0.39 2.95; N -1.54 1.42 2.55; N 1.67 1.67 2.39; C 2.01 -1.16 -2.50; C 1.65 -2.37 -1.98; N 3.48 0.16 -0.65"}, "moving_most_across_the_top": "the guest", "at_the_end": {"neighbours": {"C": {"count": 3, "shortest_Å": 1.94, "mean_Å": 2.11}, "N": {"count": 1, "shortest_Å": 1.99, "mean_Å": 1.99}, "Ti": {"count": 5, "shortest_Å": 2.62, "mean_Å": 2.77}}, "charge_e": -0.03, "volume_Å³": 19.8, "moment_μB": 0.0}, "jump_Å": 2.72, "neighbours_left_behind": 8, "other_atoms_that_moved_over_1_Å": [], "band": [[0.0, 0.0], [0.3, 0.25], [0.8, 0.76], [1.4, 0.67], [1.6, 0.66], [2.1, 1.33], [2.5, 0.97], [2.7, 0.94], [2.7, 0.83]], "other_bands'_tops_eV": ["1.33", "1.33", "1.33", "1.22 (to no well)", "1.56 (unfinished)"], "moved_with_spin": false, "rise_in_the_cell's_pressure_from_start_to_top_GPa": 0.01}}, {"cell": 2, "solution_energy_eV": {"r²SCAN": 0.46, "PBEsol": 0.48, "RPBE": 0.68}, "barrier_eV": {"r²SCAN": 1.64, "PBEsol": 1.82, "RPBE": 1.69}, "top_over_the_element_eV": {"r²SCAN": 2.11, "PBEsol": 2.3, "RPBE": 2.37}, "end_over_start_eV": {"r²SCAN": 0.9, "PBEsol": 0.81, "RPBE": 0.86}, "log10_of_the_hop's_rate_per_s": {"100 °C": {"r²SCAN": -9.3, "PBEsol": -11.7, "RPBE": -9.9, "spread": 2.4}, "400 °C": {"r²SCAN": 0.8, "PBEsol": -0.5, "RPBE": 0.5, "spread": 1.3}}, "in_r²SCAN": {"start's_distance_from_the_void_Å": 0.6, "at_the_start": {"neighbours": {"N": {"count": 2, "shortest_Å": 2.02, "mean_Å": 2.08}, "Ti": {"count": 8, "shortest_Å": 2.34, "mean_Å": 2.93}}, "charge_e": -0.45, "volume_Å³": 22.2, "moment_μB": 0.0, "atoms_near": "N -1.71 -0.56 0.93; N 1.44 0.00 -1.59; Ti 1.08 -1.94 -0.72; Ti -0.07 -0.03 -2.83; Ti -0.57 -1.80 2.11; C -2.86 0.07 0.48; N -0.32 2.29 1.90; Ti -1.74 0.91 2.29; Ti 3.00 0.50 -0.34; Ti -2.48 1.44 -1.11; Ti 1.33 1.31 2.48; N 1.93 2.41 -0.29; N -1.06 2.84 -0.80; N 0.91 -2.81 1.19; Ti 2.18 -1.36 1.94; N -1.82 0.60 -2.67; N 2.92 0.45 1.65; C 3.05 -1.59 -0.25; Ti 0.27 3.42 0.47; C -0.23 0.16 3.54; C 0.91 -0.65 3.37"}, "host_atoms_displaced_over_1_Å_at_the_start": {}, "rise_in_the_cell's_pressure_on_insertion_GPa": 1.26, "estimated_change_at_a_relaxed_volume_eV": {"solution_energy": -0.04, "barrier": -0.01}, "at_the_top": {"neighbours": {"C": {"count": 1, "shortest_Å": 2.6, "mean_Å": 2.6}, "N": {"count": 1, "shortest_Å": 2.05, "mean_Å": 2.05}, "Ti": {"count": 5, "shortest_Å": 2.22, "mean_Å": 2.78}}, "charge_e": -0.7, "volume_Å³": 24.8, "moment_μB": 0.0}, "moving_most_across_the_top": "the guest", "at_the_end": {"neighbours": {"C": {"count": 1, "shortest_Å": 2.38, "mean_Å": 2.38}, "N": {"count": 2, "shortest_Å": 1.98, "mean_Å": 2.04}, "Ti": {"count": 9, "shortest_Å": 2.43, "mean_Å": 2.95}}, "charge_e": -0.41, "volume_Å³": 20.9, "moment_μB": 0.0}, "jump_Å": 2.06, "neighbours_left_behind": 5, "other_atoms_that_moved_over_1_Å": [], "band": [[0.0, 0.0], [0.1, 0.4], [0.1, 0.57], [0.5, 1.11], [1.3, 1.62], [2.0, 1.03], [2.1, 0.85]], "other_bands'_tops_eV": ["1.62", "1.63", "1.63", "2.01 (unfinished)", "2.09 (unfinished)"], "moved_with_spin": false, "rise_in_the_cell's_pressure_from_start_to_top_GPa": 0.09}}, {"cell": 2, "barrier_eV": {"PBEsol": 0.38, "RPBE": 0.61}, "end_over_start_eV": {"PBEsol": -0.19, "RPBE": -0.06}, "log10_of_the_hop's_rate_per_s": {"100 °C": {"r²SCAN": 4.0, "PBEsol": 7.8, "RPBE": 4.7, "spread": 3.8}, "400 °C": {"r²SCAN": 8.2, "PBEsol": 10.3, "RPBE": 8.6, "spread": 2.1}}, "in_r²SCAN": {"start's_distance_from_the_void_Å": 1.9, "at_the_start": {"neighbours": {"C": {"count": 1, "shortest_Å": 2.13, "mean_Å": 2.13}, "N": {"count": 3, "shortest_Å": 1.97, "mean_Å": 2.2}, "Ti": {"count": 5, "shortest_Å": 2.53, "mean_Å": 2.85}}, "charge_e": -0.01, "volume_Å³": 20.8, "moment_μB": 0.0, "cell's_moment_μB": 0.4}, "host_atoms_displaced_over_1_Å_at_the_start": {}, "rise_in_the_cell's_pressure_on_insertion_GPa": 0.74, "estimated_change_at_a_relaxed_volume_eV": {"solution_energy": -0.02, "barrier": 0.02}, "at_the_top": {"neighbours": {"C": {"count": 2, "shortest_Å": 2.07, "mean_Å": 2.08}, "N": {"count": 2, "shortest_Å": 2.07, "mean_Å": 2.14}, "Ti": {"count": 5, "shortest_Å": 2.6, "mean_Å": 2.98}}, "charge_e": 0.23, "volume_Å³": 19.0, "moment_μB": 0.0}, "moving_most_across_the_top": "the guest", "at_the_end": {"neighbours": {"C": {"count": 1, "shortest_Å": 2.24, "mean_Å": 2.24}, "N": {"count": 3, "shortest_Å": 2.04, "mean_Å": 2.06}, "Ti": {"count": 5, "shortest_Å": 2.7, "mean_Å": 2.87}}, "charge_e": 0.24, "volume_Å³": 18.5, "moment_μB": 0.0}, "jump_Å": 2.17, "neighbours_left_behind": 5, "other_atoms_that_moved_over_1_Å": [], "band": [[0.0, 0.0], [0.1, 0.1], [0.2, 0.34], [0.7, 0.62], [1.1, 0.52], [1.3, 0.54], [1.7, 0.22], [2.1, 0.14], [2.3, 0.02], [2.2, 0.04]], "band's_warnings": ["neb_end_point"], "other_bands'_tops_eV": ["0.62", "0.62", "1.24 (unfinished)", "0.77 (unfinished)"], "moved_with_spin": false, "rise_in_the_cell's_pressure_from_start_to_top_GPa": -0.71}}, {"cell": 3, "solution_energy_eV": {"r²SCAN": 0.75, "PBEsol": 0.51, "RPBE": 0.97}, "barrier_eV": {"r²SCAN": 1.53, "PBEsol": 1.17, "RPBE": 1.39}, "top_over_the_element_eV": {"r²SCAN": 2.27, "PBEsol": 1.68, "RPBE": 2.36}, "end_over_start_eV": {"r²SCAN": 0.78, "PBEsol": 0.54, "RPBE": 0.61}, "log10_of_the_hop's_rate_per_s": {"100 °C": {"r²SCAN": -7.8, "PBEsol": -2.9, "RPBE": -5.9, "spread": 4.9}, "400 °C": {"r²SCAN": 1.7, "PBEsol": 4.4, "RPBE": 2.7, "spread": 2.7}}, "host_settled_by_eV": {"r²SCAN": 0.08}, "in_r²SCAN": {"start's_distance_from_the_void_Å": 1.0, "at_the_start": {"neighbours": {"C": {"count": 1, "shortest_Å": 1.99, "mean_Å": 1.99}, "N": {"count": 1, "shortest_Å": 2.14, "mean_Å": 2.14}, "Ti": {"count": 9, "shortest_Å": 2.49, "mean_Å": 3.03}}, "charge_e": -0.94, "volume_Å³": 24.4, "moment_μB": 0.0}, "host_atoms_displaced_over_1_Å_at_the_start": {"N": 2, "Ti": 1}, "rise_in_the_cell's_pressure_on_insertion_GPa": -0.16, "estimated_change_at_a_relaxed_volume_eV": {"solution_energy": 0.01, "barrier": -0.05}, "at_the_top": {"neighbours": {"C": {"count": 1, "shortest_Å": 2.1, "mean_Å": 2.1}, "N": {"count": 4, "shortest_Å": 2.0, "mean_Å": 2.3}, "Ti": {"count": 7, "shortest_Å": 2.41, "mean_Å": 2.83}}, "charge_e": -0.27, "volume_Å³": 19.6, "moment_μB": 0.0}, "moving_most_across_the_top": "N, 2.6 Å from the guest", "at_the_end": {"neighbours": {"C": {"count": 1, "shortest_Å": 2.02, "mean_Å": 2.02}, "N": {"count": 3, "shortest_Å": 2.03, "mean_Å": 2.08}, "Ti": {"count": 7, "shortest_Å": 2.69, "mean_Å": 2.92}}, "charge_e": 0.01, "volume_Å³": 18.4, "moment_μB": 0.0}, "jump_Å": 2.96, "neighbours_left_behind": 7, "other_atoms_that_moved_over_1_Å": ["N 2.5", "N 1.6", "C 1.4", "Ti 1.2"], "band": [[0.0, 0.0], [0.1, 0.32], [0.8, 1.18], [1.7, 0.81], [2.1, 1.13], [2.5, 1.29], [2.8, 1.51], [3.0, 1.15], [3.0, 1.26], [3.0, 0.81], [3.0, 0.76]], "other_bands'_tops_eV": ["1.65", "1.75"], "moved_with_spin": false, "rise_in_the_cell's_pressure_from_start_to_top_GPa": 0.67}}, {"cell": 3, "solution_energy_eV": {"r²SCAN": 0.98, "PBEsol": 0.76, "RPBE": 1.08}, "barrier_eV": {"r²SCAN": 1.58, "RPBE": 1.41}, "top_over_the_element_eV": {"r²SCAN": 2.55, "PBEsol": 2.24, "RPBE": 2.49}, "end_over_start_eV": {"r²SCAN": 1.1, "PBEsol": 1.19, "RPBE": 1.07}, "log10_of_the_hop's_rate_per_s": {"100 °C": {"r²SCAN": -8.4, "PBEsol": -7.1, "RPBE": -6.2, "spread": 2.2}, "400 °C": {"r²SCAN": 1.3, "PBEsol": 2.1, "RPBE": 2.6, "spread": 1.3}}, "in_r²SCAN": {"start's_distance_from_the_void_Å": 0.4, "at_the_start": {"neighbours": {"N": {"count": 3, "shortest_Å": 2.02, "mean_Å": 2.12}, "Ti": {"count": 8, "shortest_Å": 2.62, "mean_Å": 2.83}}, "charge_e": -0.32, "volume_Å³": 18.8, "moment_μB": 0.0}, "host_atoms_displaced_over_1_Å_at_the_start": {}, "rise_in_the_cell's_pressure_on_insertion_GPa": 1.08, "estimated_change_at_a_relaxed_volume_eV": {"solution_energy": -0.03, "barrier": -0.03}, "at_the_top": {"neighbours": {"N": {"count": 3, "shortest_Å": 2.03, "mean_Å": 2.09}, "Ti": {"count": 6, "shortest_Å": 2.56, "mean_Å": 2.85}}, "charge_e": -0.08, "volume_Å³": 21.2, "moment_μB": 0.0}, "moving_most_across_the_top": "Ti, 4.0 Å from the guest", "at_the_end": {"neighbours": {"N": {"count": 3, "shortest_Å": 1.99, "mean_Å": 2.11}, "Ti": {"count": 6, "shortest_Å": 2.33, "mean_Å": 2.82}}, "charge_e": -0.26, "volume_Å³": 21.4, "moment_μB": 0.0}, "jump_Å": 2.65, "neighbours_left_behind": 8, "other_atoms_that_moved_over_1_Å": ["Ti 2.0", "N 1.1"], "band": [[0.0, 0.0], [0.1, 0.68], [0.6, 1.22], [1.1, 1.18], [1.0, 1.03], [1.2, 1.49], [1.8, 1.45], [2.0, 1.52], [2.0, 1.24], [2.2, 1.33], [2.6, 1.08]], "other_bands'_tops_eV": ["2.31 (unfinished)", "2.34 (unfinished)", "2.48 (unfinished)"], "proposed_paths_that_gave_no_band": 1, "moved_with_spin": false, "rise_in_the_cell's_pressure_from_start_to_top_GPa": 0.45}}], "run_times": ["a search for paths on the learned potential PET-MAD-S 1.6 (121 atoms): 5,644 s on 16 vCPUs (AMD EPYC).", "r²SCAN relaxations and elastic bands in our DFT code, for a guest in a void, 14 runs (121 atoms): 64 to 163 s each on one H200.", "searches for saddles and their ends with a learned potential, and not DFT, 6 runs (121 atoms): 72 to 177 s each on one shared H100.", "searches for lower electronic states, and single points in r²SCAN, PBEsol and RPBE, in our DFT code, 12 runs (120 to 121 atoms): 26 to 111 s each on one H200.", "a search for paths on the learned potential PET-MAD-S 1.6, 2 runs (121 atoms): 2,089 to 3,372 s each on 4 vCPUs (AMD EPYC).", "r²SCAN relaxations and elastic bands in our DFT code, for a guest in a void (121 atoms): 45 s on one H100.", "r²SCAN relaxation of an element's crystal in our DFT code (1 atoms): 9 s on 8 vCPUs (AMD EPYC).", "PBEsol relaxation of an element's crystal in our DFT code (1 atoms): 7 s on 8 vCPUs (AMD EPYC).", "RPBE relaxation of an element's crystal in our DFT code (1 atoms): 7 s on 8 vCPUs (AMD EPYC)."]}